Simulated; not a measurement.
{"formula": "InSe", "space_group": "P6_3/mmc", "property": "vacancy", "of": {"defect": "Se vacancy", "charge": 0}, "method": {"name": "r²SCAN+rVV10 supercell, relaxed in a fixed cell", "program": "dft", "known_error": "In 25 pure metals the vacancy's energy was 0.3 eV from the measured one on average and up to 1.1 eV off, and five vacancies other than O's in compounds with a gap were 0.2 to 1.1 eV too low; no alloy or metallic compound was checked, and of magnetic compounds only two oxides, whose O vacancies were 0.3 and 0.9 eV too high."}, "notes": ["It is in a supercell of 72 atoms that repeats every 12.0 Å.", "In the compound the chemical potential of Se is at most its element's, and wherever it is lower, the vacancy costs less by as much.", "Only the neutral defect was calculated, though in a crystal with a gap a charged one may cost less."], "caution": "The crystal's structure or ground state is in some doubt; see the notes after the results.", "values": {"formation_energy_with_its_atom_put_in_its_element_eV": 2.64, "the_same_with_no_atom_moved_eV": 3.06, "element_as": "trigonal Se (space group P3_121)", "change_of_net_moment_muB": 0.0}, "structure": {"cell": {"a": 4.017, "c": 16.931}, "sites": [["In", "4f", "1/3", "2/3", 0.1677], ["Se", "4f", "1/3", "2/3", 0.5928]], "relaxed_in": "r²SCAN+rVV10", "starting_structure": "a calculated one from the Materials Project"}, "ground_state": {"method": "r²SCAN+rVV10", "program": "dft", "energy_above_hull_meV_per_atom": 0, "magnetic_order": "none"}, "notes_on_the_results": {"notes": ["Relaxing moves the nearest atoms: 3 In by 0.32 Å inwards on average. The distances that shorten by 0.4 Å or more, to under 3.6 Å, are 3 In–In from 4.02 to 3.42 Å.", "The crystal's gap in r²SCAN+rVV10 is 0.85 eV, and the vacancy leaves no level deep in it, and no free electrons or holes. Its filled levels lie in the valence band or near it, so any electrons that it frees lie that low, which doesn't rule out a deep donor.", "A learned potential (PET-OMat) gave DFT its first guess, and found no other low minimum by pushing the atoms around this vacancy. From the undistorted crystal, DFT reached the same energy.", "The remaining notes are on the crystal's structure and ground state.", "At its size, the gap in r²SCAN+rVV10 is typically 20 to 40% too narrow, by our tests, and can be under half the real one."]}, "run_times": {"this_property": ["The learned potential PET-OMat, relaxations of a supercell with a vacancy (71 atoms, 1 defect position): 44 s on 16 vCPUs (AMD EPYC).", "r²SCAN+rVV10 relaxation in a fixed cell, 3 runs (2×2×2 k-mesh): from 54 s (71 atoms, 6 steps) to 59 s (71 atoms, 5 steps) on 16 vCPUs (AMD EPYC), summing to 2.8 min.", "r²SCAN+rVV10 single point, 6 runs (71 atoms): from 31 s (2×2×2 k-mesh) to 95 s (3×3×3 k-mesh) on 16 vCPUs (AMD EPYC), summing to 6.2 min.", "r²SCAN+rVV10 single point, 2 runs (8 atoms): 9 s (243 k-points) and 9 s (72 k-points) on 4 vCPUs (AMD EPYC).", "Together these used 2.6 vCPU-hours.", "Its runs, timed or not, include those on the perfect crystal, but not any shared ones behind its element's energy."]}}